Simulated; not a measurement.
{"formula": "CaTcO4Br", "space_group": "C2/m", "property": "spin–orbit splittings at the band edges", "method": {"name": "r²SCAN with spin–orbit coupling", "program": "dft", "known_error": "In our tests on 11 semiconductors with no atom heavier than tellurium, r²SCAN's split-off energies were typically 5% under the measured ones (in Carrier and Wei, arXiv:cond-mat/0403409), while its gaps are usually too narrow, and its spin splittings have had only one test against measurement (Sakano et al., arXiv:1205.3005)."}, "notes": ["The bands, and so the gap, were made self-consistent with spin–orbit coupling, with no atom moved.", "The crystal has an inversion, which with time reversal keeps every level twofold, so no band's spins are split.", "Coordinates of k are in the reciprocal axes of the conventional cell.", "The remaining notes are on the crystal's structure and ground state.", "The gap in r²SCAN is typically 20 to 30% too narrow, by our tests."], "caution": "The crystal's structure or ground state is in some doubt; see the notes after the results.", "values": {"r²SCAN_gap_without_the_coupling_eV": 1.99, "r²SCAN_gap_with_the_coupling_eV": 1.95, "valence_top_at": "zone-boundary point k = (1, 0, −0.5)", "conduction_bottom_at": "Γ", "valence_spin_splitting_meV": 0, "valence_spin_splitting_coefficient_α_eV_Å": 0, "conduction_spin_splitting_meV": 0, "conduction_spin_splitting_coefficient_α_eV_Å": 0}, "structure": {"cell": {"a": 10.317, "b": 7.305, "c": 9.74, "beta": 117.48}, "sites": [["Ca", "4i", 0.1895, 0, 0.2033], ["Tc", "4i", 0.3759, 0, 0.6734], ["O", "4i", 0.2708, 0, 0.4765], ["O", "4i", 0.443, 0, 0.2827], ["O", "8j", 0.1627, 0.3099, 0.2502], ["Br", "4i", 0.117, 0, 0.8857]], "relaxed_in": "r²SCAN", "starting_structure": "a calculated one from the Alexandria database"}, "ground_state": {"method": "r²SCAN", "program": "dft", "energy_above_hull_meV_per_atom": 3, "magnetic_order": "none"}, "notes_on_the_results": {"notes": ["Without the coupling, neither edge is a threefold level that lies clear of the other bands, so no split-off energy is given.", "The remaining notes are on the crystal's structure and ground state.", "The crystal's relaxation moved far from the starting structure."]}, "run_times": {"this_property": ["r²SCAN+SOC single point with band energies (14 atoms, 40 k-points, with a search for the band edges over many further k-points): 22 s on 16 vCPUs (Intel Xeon)."]}}